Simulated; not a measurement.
{"formula": "Li3MnAsO6", "space_group": "C2", "property": "electric field gradients and quadrupole couplings", "method": {"name": "r²SCAN+U (U = 1.7 eV on Mn)", "program": "dft", "known_error": "In our tests on 74 crystals, none a known magnet or with a U, 83 quadrupole couplings lay typically 10% from the measured ones, but small ones can be far off, and in four salts with nearly degenerate d orbitals Fe's Mössbauer splittings were mostly 1.6 to 3 times too large."}, "notes": ["The gradients are for atoms at rest. Vzz is the tensor's principal value of largest size. A coupling is the size of eQVzz/h, for the isotope's tabulated quadrupole moment Q (Stone, IAEA, INDC(NDS)-0833, 2021). A site's number counts its element's sites in the structure's order.", "The gradients are those of the magnetic state, whose order, uneven filling of the orbitals or slight distortion can give a site a gradient or an asymmetry that the structure's symmetry forbids. Where it makes a site's atoms differ, the largest is given. An NQR line leaves out the hyperfine field of that order, which would split it.", "The remaining notes are on the crystal's structure and ground state.", "In our tests on oxides, the gap in r²SCAN with a U missed measured ones by 0.5 eV on average, and was about as often too wide as too narrow.", "r²SCAN+U can choose the wrong magnetic order, or give one to a crystal that really has none."], "caution": "Some of these results are doubtful; see the notes after them.", "structure": {"cell": {"a": 4.841, "b": 8.598, "c": 5.022, "beta": 106.92}, "sites": [["Li", "2a", 0, 0, 0], ["Li", "2a", 0, 0.3207, 0], ["Li", "2b", 0, 0.1608, 0.5], ["Mn", "2b", 0, 0.8246, 0.5], ["As", "2b", 0, 0.4966, 0.5], ["O", "4c", 0.2122, 0.6543, 0.7074], ["O", "4c", 0.2369, 0.3492, 0.7164], ["O", "4c", 0.2497, 0.4759, 0.2842]], "relaxed_in": "r²SCAN+U (U = 1.7 eV on Mn)", "starting_structure": "a calculated one from the Open Quantum Materials Database"}, "values": {"sites": {"Li1": {"Vzz_1e21_V_per_m2": -0.046, "asymmetry": 0.41, "isotope": "7Li", "quadrupole_coupling_size_MHz": 0.044, "highest_NQR_line_MHz": 0.023}, "Li2": {"Vzz_1e21_V_per_m2": -0.045, "asymmetry": 0.63, "isotope": "7Li", "quadrupole_coupling_size_MHz": 0.043, "highest_NQR_line_MHz": 0.023}, "Li3": {"Vzz_1e21_V_per_m2": -0.084, "asymmetry": 0.23, "isotope": "7Li", "quadrupole_coupling_size_MHz": 0.081, "highest_NQR_line_MHz": 0.041}, "Mn": {"Vzz_1e21_V_per_m2": 1.52, "asymmetry": 0.55, "isotope": "55Mn", "quadrupole_coupling_size_MHz": 12.1, "highest_NQR_line_MHz": 3.46}, "As": {"Vzz_1e21_V_per_m2": 2.37, "asymmetry": 0.16, "Vzz_axis": "at 77° to its shortest bond (to O)", "isotope": "75As", "quadrupole_coupling_size_MHz": 17.9, "highest_NQR_line_MHz": 8.97}, "O1": {"Vzz_1e21_V_per_m2": -9.41, "asymmetry": 0.82, "isotope": "17O", "quadrupole_coupling_size_MHz": 5.82, "highest_NQR_line_MHz": 1.59}, "O2": {"Vzz_1e21_V_per_m2": -8.22, "asymmetry": 0.88, "isotope": "17O", "quadrupole_coupling_size_MHz": 5.09, "highest_NQR_line_MHz": 1.37}, "O3": {"Vzz_1e21_V_per_m2": -8.27, "asymmetry": 0.95, "isotope": "17O", "quadrupole_coupling_size_MHz": 5.12, "highest_NQR_line_MHz": 1.37}}}, "ground_state": {"method": "r²SCAN+U", "program": "dft", "energy_above_hull_meV_per_atom": 60, "magnetic_order": "antiferromagnetic"}, "notes_on_the_results": {"notes": ["By Löwdin's projections, As's p orbital along the axis of Vzz holds 0.67 electrons, and the two across it 0.68 each on average. These counts move charge from anions to cations, so they compare only between sites with like neighbours, and to about 0.03 electron. In our tests an imbalance of under 0.2 electron followed the gradient poorly.", "Where the asymmetry is near 1, Vzz's sign and axis say little."]}, "run_times": {"this_property": ["r²SCAN+U single point with electric field gradients (22 atoms, 256 k-points, spin-polarised): 64 s on 16 vCPUs (Intel Xeon).", "r²SCAN+U single point (22 atoms, 256 k-points, spin-polarised): 89 s on 16 vCPUs (Intel Xeon).", "Together these used 41 vCPU-minutes."]}}